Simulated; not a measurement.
{"formula": "InPS4", "space_group": "I-4", "property": "the band gap in LAK, TASK, mTASK or HLE17, semilocal stand-ins for a hybrid", "method": {"name": "a meta-GGA made for gaps, starting from the crystal as relaxed in r²SCAN", "program": "VASP 6.6.1", "settings": {"functional": "TASK"}, "run_in": "TASK", "in_general": "Each meta-GGA is self-consistent on the ground state's structure and magnetic order, without spin–orbit coupling. In our tests against measured gaps, mean errors for s–p semiconductors and wide-gap insulators were: TASK +0.1 and −0.5 eV, mTASK +0.4 and +0.5, LAK −0.2 and −2.4, HLE17 −0.3 and −1.7, and r²SCAN −0.6 and −2.5. All were low for oxides with empty d shells, and TASK averaged −0.7 in oxides and fluorides. VASP gives the levels, and our own scripts find the band edges. Any check in GPAW calls Libxc through a wrapper of our own for LAK and HLE17, and makes some of its PAW files afresh."}, "structure": {"cell": {"a": 5.757, "c": 9.043}, "sites": [["In", "2a", 0, 0, 0], ["P", "2c", 0, 0.5, 0.25], ["S", "8g", 0.1953, 0.2688, 0.3693]], "relaxed_in": "r²SCAN", "starting_structure": "a measured one from the Crystallography Open Database"}, "values": {"band_gap_in_TASK_in_eV": 3.48, "excess_of_the_least_direct_gap_over_the_band_gap_in_TASK_in_eV": 0}, "notes_on_the_results": {"notes": ["Band gap in TASK, by VASP, on the structure that r²SCAN gave: 3.48 eV, direct, at the zone-boundary point k = (0.5, 0.5, 0). Here k is in the reciprocal axes of the conventional cell.", "Band gap in r²SCAN itself, by our DFT code in the ground state: 2.87 eV, indirect, from the zone-boundary point k = (0.5, 0.5, 0) to Γ."]}, "run_times": {"this_calculation": ["VASP, TASK ground state and band-edge search (6 atoms, 4×4×4 k-mesh): 3.0 min on 16 vCPUs (AMD EPYC)."]}}